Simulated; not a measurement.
{"formula": "C2H4CdIN5", "space_group": "P2_1/c", "property": "electric field gradients and quadrupole couplings", "method": {"name": "r²SCAN+rVV10", "program": "dft", "known_error": "In our tests on 74 crystals, 83 quadrupole couplings of various elements lay typically 10% from the measured ones, and within 25% four times in five, though small ones can be far off."}, "notes": ["The gradients are for atoms at rest. Vzz is the tensor's principal value of largest size. A coupling is the size of eQVzz/h, for the isotope's tabulated quadrupole moment Q (Stone, IAEA, INDC(NDS)-0833, 2021). A site's number counts its element's sites in the structure's order.", "Spin–orbit coupling is left out, which can move the gradients at and beside I. In our tests it moved some heavy elements' by next to nothing, and Bi's in Bi₂Se₃ by over half.", "Our tests had no ²H, and no ¹⁴N in a molecule. Where water or a CH₃, NH₃ or NH₄ group turns, a measured coupling is an average, and can be far smaller.", "The remaining notes are on the crystal's structure and ground state.", "The gap in r²SCAN+rVV10 is typically 20 to 30% too narrow, by our tests."], "caution": "Some of these results are doubtful; see the notes after them.", "values": {"sites": {"Cd": {"Vzz_1e21_V_per_m2": 5.05, "asymmetry": 0.91}, "C1": {"Vzz_1e21_V_per_m2": 1.39, "asymmetry": 0.39}, "C2": {"Vzz_1e21_V_per_m2": 1.36, "asymmetry": 0.17}, "N1": {"Vzz_1e21_V_per_m2": 8.55, "asymmetry": 0.36, "isotope": "14N", "quadrupole_coupling_size_MHz": 4.23, "highest_NQR_line_MHz": 3.55}, "N2": {"Vzz_1e21_V_per_m2": 8.09, "asymmetry": 0.25, "isotope": "14N", "quadrupole_coupling_size_MHz": 4.0, "highest_NQR_line_MHz": 3.25}, "N3": {"Vzz_1e21_V_per_m2": 5.2, "asymmetry": 0.09, "isotope": "14N", "quadrupole_coupling_size_MHz": 2.57, "highest_NQR_line_MHz": 1.98}, "N4": {"Vzz_1e21_V_per_m2": -9.16, "asymmetry": 0.28, "isotope": "14N", "quadrupole_coupling_size_MHz": 4.53, "highest_NQR_line_MHz": 3.72}, "N5": {"Vzz_1e21_V_per_m2": -8.53, "asymmetry": 0.31, "isotope": "14N", "quadrupole_coupling_size_MHz": 4.22, "highest_NQR_line_MHz": 3.49}, "H1": {"Vzz_1e21_V_per_m2": 3.64, "asymmetry": 0.18, "isotope": "2H", "quadrupole_coupling_size_MHz": 0.252, "highest_NQR_line_MHz": 0.2}, "H2": {"Vzz_1e21_V_per_m2": 3.3, "asymmetry": 0.19, "isotope": "2H", "quadrupole_coupling_size_MHz": 0.228, "highest_NQR_line_MHz": 0.182}, "H3": {"Vzz_1e21_V_per_m2": 3.55, "asymmetry": 0.17, "isotope": "2H", "quadrupole_coupling_size_MHz": 0.245, "highest_NQR_line_MHz": 0.194}, "H4": {"Vzz_1e21_V_per_m2": 3.37, "asymmetry": 0.17, "isotope": "2H", "quadrupole_coupling_size_MHz": 0.233, "highest_NQR_line_MHz": 0.185}, "I": {"Vzz_1e21_V_per_m2": 38.5, "asymmetry": 0.12, "Vzz_axis": "towards a neighbouring Cd", "isotope": "127I", "quadrupole_coupling_size_MHz": 641, "highest_NQR_line_MHz": 192}}}, "structure": {"cell": {"a": 7.044, "b": 9.802, "c": 10.692, "beta": 108.94}, "sites": [["Cd", "4e", 0.2129, 0.0744, 0.1421], ["C", "4e", 0.0243, 0.6649, 0.7732], ["C", "4e", 0.1901, 0.2411, 0.3924], ["N", "4e", 0.0432, 0.6047, 0.6665], ["N", "4e", 0.098, 0.1663, 0.9423], ["N", "4e", 0.1173, 0.2357, 0.2594], ["N", "4e", 0.1358, 0.6359, 0.8992], ["N", "4e", 0.3361, 0.1529, 0.4648], ["H", "4e", 0.091, 0.6788, 0.9708], ["H", "4e", 0.1987, 0.5418, 0.9207], ["H", "4e", 0.3898, 0.1743, 0.563], ["H", "4e", 0.4514, 0.1427, 0.4275], ["I", "4e", 0.3791, 0.5678, 0.2678]], "relaxed_in": "r²SCAN+rVV10", "starting_structure": "a measured one from the Crystallography Open Database"}, "ground_state": {"method": "r²SCAN+rVV10", "program": "dft", "energy_above_hull_meV_per_atom": 71, "magnetic_order": "none"}, "notes_on_the_results": {"notes": ["Among the atoms of I, Vzz lies along 2 different directions.", "By Löwdin's projections, I's p orbital along the axis of Vzz holds 1.74 electrons, and the two across it 1.95 each on average. These counts move charge from anions to cations, so they compare only between sites with like neighbours, and to about 0.03 electron. In our tests such counts followed large changes of a gradient, but not always those of about 10%.", "Where the asymmetry is near 1, Vzz's sign and axis say little."]}, "run_times": {"this_property": ["r²SCAN+rVV10 single point with electric field gradients (52 atoms, 60 k-points): 28 s on 16 vCPUs (AMD EPYC).", "r²SCAN+rVV10 single point (52 atoms, 60 k-points): 41 s on 16 vCPUs (AMD EPYC).", "Together these used 18 vCPU-minutes."]}}